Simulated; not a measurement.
{"formula": "IrS2", "space_group": "Pnma", "property": "point defect", "of": {"defect": "F on S's site", "site": ["S", "4c", 0.4914, 0.25, 0.723]}, "method": {"name": "r²SCAN supercell at one k-point, searched from several starting structures in PBEsol, corrected for its size, and set against HSE06's band edges", "program": "VASP 6.6.1, with our DFT code for the band edges and the permittivity, and pydefect 0.10.1 for the correction", "known_error": "Twenty donors' levels were 0.15 eV from measured ones on average, but the seven deeper than 0.1 eV were 0.4 off and the worst 1.4; formation energies were 0.5 eV off for Schottky and Frenkel pairs, nearly all in halides, and a like calculation of neutral oxygen vacancies was 0.8 eV off."}, "notes": ["This method has missed carriers that trap themselves on low-spin Co in its oxides, so it may miss one on Ir here, and a level near a band edge may in truth be deeper."], "caution": "Some of these results are doubtful; see the notes after them.", "structure": {"cell": {"a": 19.949, "b": 3.58, "c": 5.655}, "sites": [["Ir", "4c", 0.0773, 0.25, 0.0733], ["Ir", "4c", 0.3038, 0.25, 0.0588], ["S", "4c", 0.1237, 0.25, 0.4531], ["S", "4c", 0.2633, 0.25, 0.6792], ["S", "4c", 0.3591, 0.25, 0.4366], ["S", "4c", 0.4914, 0.25, 0.723]], "relaxed_in": "r²SCAN", "starting_structure": "a measured one from the Crystallography Open Database"}, "values": {"host_band_gap_eV": 1.13, "stable_charges": [1, 0, -1], "transition_levels": [{"charges": "+1/0", "above_valence_band_eV": 0.79, "below_conduction_band_eV": 0.34}, {"charges": "0/-1", "above_valence_band_eV": 0.92, "below_conduction_band_eV": 0.21}], "formation_energy_with_fermi_level_at_valence_band_top_eV": {"+1": -0.03, "0": 0.76, "-1": 1.68}, "formation_energy_with_fermi_level_in_mid_gap_eV": 0.53, "growth_for_these_energies": {"favours_the_defect": "most", "chemical_potentials_from_elements_at_0_K_eV": {"F": -2.13, "S": -0.6}, "in_equilibrium_with": ["solid Ir₂S₃ from the Materials Project", "solid SF₆ from the Materials Project"]}, "unpaired_electrons": {"+1": 0, "0": 1, "-1": 0}, "capture_of_a_carrier": {"charge_before": 0, "captures": "hole", "zero_phonon_line_eV": 0.79, "relaxation_energy_eV": 0.11, "mean_phonon_energy_meV": 32, "huang_rhys_factor": 3.4, "classical_barrier_to_nonradiative_capture_eV": 1.1, "emission_peak_if_radiative_eV": 0.69, "emission_width_at_300_K_eV": 0.19}}, "ground_state": {"method": "r²SCAN", "program": "our DFT code", "energy_above_hull_meV_per_atom": 0, "magnetic_order": "none"}, "notes_on_the_results": {"notes": ["Charges from +1 to −1 were calculated, in a supercell of 96 atoms whose images lie 9.1 Å apart. There, at one mean-value k-point, away from Γ, VASP relaxed 13 defect structures with PBEsol, and then, with r²SCAN, the best at each charge that the defect held. A relaxation stops, often at its first step in the second functional, once it is predicted to gain under 4 meV more in the first or 8 meV in the second, and that gain is counted. One that runs out of steps may have up to 50 meV left. The size correction (after Kumagai and Oba) uses a static permittivity of 14.5 to 18.8 by axis. Of three sites it is on the one that is lowest at a charge of +1, by 0.82 and 0.98 eV in PBEsol. Its other charges were started only there, and on another site its levels may differ. Of the four sites that S has, only three were calculated.", "Aligned by the mean electrostatic potential, HSE06's valence-band top lies 0.39 eV below r²SCAN's, and its conduction-band bottom 0.10 eV above r²SCAN's, whose gap is 0.64 eV with the supercell's settings. These values leave out spin–orbit coupling, which hardly changes the ground state's gap. Unless it is said below, a deep level stays put while those edges move, so its depth changes by that edge's shift.", "At a charge of +1, it has 3 Ir at 2.31 to 2.36 Å, where S had 3 Ir at 2.40 Å. At a charge of 0, with one unpaired electron, it has 3 Ir at 2.24 to 2.50 Å, where S had 3 Ir at 2.40 Å, and lies 0.3 Å off the site. At a charge of −1, it has 3 Ir at 2.23 to 2.66 Å, where S had 3 Ir at 2.40 Å, and lies 0.4 Å off the site.", "At a charge of 0 the defect can capture a hole from the valence-band top, which frees 0.79 eV. The atoms then move, by 1.4 amu^½ Å in mass-weighted distance, and give 0.11 eV to phonons, so the emission peaks at 0.69 eV. By the forces that set off that motion, the phonons' mean energy is 32 meV, and so the Huang–Rhys factor is 3.4. That makes the band 0.14 eV wide at half its height in the cold, and 0.19 eV at 300 K. The two states' parabolas cross 1.1 eV up, which is the classical barrier to capture without light. Any error in HSE06's gap passes into these energies. Stiff modes rule the phonons' mean energy, so the Huang–Rhys factor is a lower bound. In our tests in GaN, this method's emission peaks were 0.15 to 0.9 eV too low.", "F₂ is taken as no richer than at 1000 K and 1 bar, and all else is at 0 K. With the Fermi level less than 0.03 eV above the valence-band top its energy is below zero, so it would form until it had pushed the Fermi level back.", "The charge 0 is stable by only 0.06 eV, which is within this method's error, so it may not be stable at all. Only the nearest neighbours are listed, so longer bonds may be left out.", "The remaining notes are on the crystal's structure and ground state.", "Only estimates put some other structures of this formula higher, so one may still be lower. They rest partly on stored DFT results in our DFT code's r²SCAN, and partly on a structure that a learned potential relaxed, and DFT didn't.", "At its size, the gap in r²SCAN is typically 20 to 40% too narrow, by our tests, and can be under half the real one."]}, "run_times": {"this_property": ["Our DFT code, r²SCAN single point (24 atoms, 24 k-points): 14 s on 4 vCPUs (AMD EPYC).", "Our DFT code, HSE06 single point with band energies (24 atoms, 42 k-points, bands at 4 k-points): 3.2 min on 32 vCPUs (AMD EPYC).", "Our DFT code, r²SCAN single point with band energies (24 atoms, 80 k-points, bands at 4 k-points): 9 s on 16 vCPUs (AMD EPYC).", "Our DFT code, r²SCAN DFPT Γ-point phonons, permittivity and Born charges with their ground state (24 atoms, 96 k-points, further k-points of its own for the field's response): 4.4 min on 16 vCPUs (AMD EPYC).", "pydefect, finite-size charge corrections, 14 runs: 2 to 3 s each on 4 vCPUs, summing to 32 s.", "Its runs, timed or not, include those on the perfect crystal, and any on an element, but not those behind its hull of competing phases."]}}